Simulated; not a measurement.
{"formula": "MgTiZn4", "space_group": "Pmmm", "property": "relaxed structure and formation energy", "method": {"name": "r²SCAN", "program": "dft", "known_error": "On alloys and other crystals with few anions or none in our tests, it missed measured formation enthalpies by 0.05 eV per atom and volumes by 1.5% on average. Its competing phases and elements may have used any of our builds. Put on one zero, their energies agreed within 0.13 meV per atom in nine of ten, but about one magnetic run in fifty ended in another state."}, "notes": ["A learned potential took the relaxation's first steps, and DFT finished it. No distortion of lower symmetry was looked for, except any that an order of spins or orbitals brings, so the crystal may be unstable against one.", "The hull is built from a list of measured and predicted phases of these elements, in the same method. Most of those were relaxed by a learned potential and then loosely by DFT, which in a few left the potential's cell as it was.", "In our tests the cohesive energies of 22 transition metals missed by 0.4 eV per atom on average, and a compound carries its elements' errors in proportion.", "The states at the Fermi level are averaged over about 0.1 eV.", "A label such as Zn1 counts that element's sites, in the structure's order.", "The formation energy is relative to hcp Mg, ω-Ti (lower in r²SCAN than its usual form) and hcp Zn.", "Our list of phases has no other structure of this formula, so none was compared.", "r²SCAN can give a metal moments that are too large, or that the real one lacks, and can choose the wrong order."], "structure": {"cell": {"a": 2.908, "b": 4.291, "c": 7.486}, "sites": [["Mg", "1a", 0, 0, 0], ["Ti", "1g", 0, 0.5, 0.5], ["Zn", "2s", 0.5, 0, 0.3377], ["Zn", "2t", 0.5, 0.5, 0.1699]], "relaxed_in": "r²SCAN", "before_relaxation": {"source": "a calculated one from the Alexandria database", "space_group": "Pmmm", "cell": {"a": 2.913, "b": 4.324, "c": 7.62}, "sites": [["Mg", "1a", 0, 0, 0], ["Ti", "1g", 0, 0.5, 0.5], ["Zn", "2s", 0.5, 0, 0.3389], ["Zn", "2t", 0.5, 0.5, 0.1712]]}}, "values": {"formation_energy_eV_per_atom": -0.178, "energy_above_hull_meV_per_atom": 50, "cohesive_energy_eV_per_atom": 2.23, "band_gap_eV": 0.0, "states_at_fermi_level_per_eV_per_atom": 0.3, "unenhanced_sommerfeld_coefficient_mJ_per_K2_per_mol_of_atoms": 0.7, "density_g_per_cm3": 5.93, "volume_Å3_per_atom": 15.57, "magnetic_order": "antiferromagnetic", "kind_of_order_is_decided_in_this_method": true, "net_moment_μB_per_formula_unit": 0.0, "dimensions_of_bonding": 3, "is_polar": false, "nearest_neighbours_Å": {"Zn–Zn": 2.43, "Ti–Zn": 2.86, "Mg–Zn": 2.89}, "neighbours": {"Mg": "12 Zn (8 at 2.89 and 4 at 2.92 Å) and 2 Mg at 2.91 Å", "Ti": "12 Zn (8 at 2.86 and 4 at 2.87 Å) and 2 Ti at 2.91 Å", "Zn1": "5 Zn (1 at 2.43, 2 at 2.49 and 2 at 2.91 Å), 4 Ti at 2.86 Å and 2 Mg at 2.92 Å", "Zn2": "5 Zn (2 at 2.49, 1 at 2.54 and 2 at 2.91 Å), 2 Ti at 2.87 Å and 4 Mg at 2.89 Å"}, "lowest_mixture_of_other_formulas": [{"formula": "MgZn2", "space_group": "P6_3/mmc", "share_of_atoms": 0.5, "formation_energy_eV_per_atom": -0.165, "structure_is_from": "the Materials Project"}, {"formula": "TiZn2", "space_group": "P6_3/mmc", "share_of_atoms": 0.5, "formation_energy_eV_per_atom": -0.29, "structure_is_from": "the Materials Project"}], "energy_above_that_mixture_meV_per_atom": 50}, "notes_on_the_results": {"notes": ["Its electrons could fill whole bands, but these overlap the next by at least 1.70 eV."]}, "run_times": {"relaxation_and_ground_state": ["The learned potential PET-MAD, first guess at the structure, which DFT may not use (6 atoms): 15 s on 4 vCPUs (AMD EPYC).", "r²SCAN single point, 18 runs: from 5 s (6 atoms, 324 k-points, light settings) to 39 s (6 atoms, 936 k-points, spin-polarised) on 4 vCPUs (AMD EPYC), summing to 4.6 min.", "r²SCAN single point, 4 runs (spin-polarised): from 9 s (24 atoms, 105 k-points, light settings) to 28 s (24 atoms, 96 k-points, light settings) on 16 vCPUs (AMD EPYC), summing to 67 s.", "r²SCAN relaxation, 3 runs (spin-polarised): from 11 s (6 atoms, 392 k-points, 6 steps) to 22 s (12 atoms, 480 k-points, 5 steps) on 16 vCPUs (AMD EPYC), summing to 50 s.", "r²SCAN single point with band energies (12 atoms, 480 k-points, bands at 232 k-points, spin-polarised): 21 s on 16 vCPUs (AMD EPYC).", "Together these used 56 vCPU-minutes."]}}